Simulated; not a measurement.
{"formula": "K2CuIn3Se6", "space_group": "C2/c", "property": "relaxed structure and ground state", "method": {"name": "revPBE+D3", "program": "dft", "in_general": "The crystal is relaxed with density functional theory in a plane-wave PAW code, using revPBE+D3, with spin. That is revPBE, a GGA functional, with the D3(BJ) correction for dispersion forces. DFT starts from a learned potential's guess (PET-MAD or PET-OMat) where that lies near the starting structure, and from the starting structure too where the guess goes far. A few collinear magnetic orders are tried wherever a moment survives, and the relaxation keeps the starting symmetry unless such an order lowers it. All this is at 0 K, for perfectly ordered crystals, without zero-point energy, spin–orbit coupling or a Hubbard U."}, "values": {"volume_Å3_per_atom": 28.3, "density_g_per_cm3": 4.69, "formation_energy_eV_per_atom": -0.703, "band_gap_eV": 0.89, "least_direct_gap_eV": 0.89, "magnetic_order": "none"}, "structure": {"cell": {"a": 11.426, "b": 11.434, "c": 21.21, "beta": 101.36}, "sites": [["K", "8f", 0.0479, 0.1433, 0.0823], ["K", "8f", 0.1873, 0.4073, 0.4174], ["Cu", "8f", 0.2517, 0.2169, 0.7547], ["In", "4e", 0, 0.0325, 0.25], ["In", "4e", 0, 0.5355, 0.25], ["In", "8f", 0.0478, 0.2153, 0.8874], ["In", "8f", 0.2001, 0.4638, 0.6114], ["Se", "8f", 0.0547, 0.3306, 0.5331], ["Se", "8f", 0.091, 0.3929, 0.1752], ["Se", "8f", 0.1202, 0.0892, 0.682], ["Se", "8f", 0.1475, 0.1776, 0.3194], ["Se", "8f", 0.1695, 0.3474, 0.824], ["Se", "8f", 0.19, 0.079, 0.9653]], "relaxed_in": "revPBE+D3", "starting_structure": "a measured one from the Crystallography Open Database", "before_relaxation": {"space_group": "C2/c", "cell": {"a": 11.445, "b": 11.495, "c": 21.263, "beta": 97.68}, "sites": [["K", "8f", 0.0791, 0.1844, 0.0826], ["K", "8f", 0.1632, 0.4406, 0.4174], ["Cu", "8f", 0.2488, 0.1874, 0.75], ["In", "4e", 0, 0.061, 0.25], ["In", "4e", 0, 0.5635, 0.25], ["In", "8f", 0.0342, 0.1876, 0.8851], ["In", "8f", 0.2164, 0.4371, 0.6147], ["Se", "8f", 0.0756, 0.309, 0.5404], ["Se", "8f", 0.1019, 0.4243, 0.1793], ["Se", "8f", 0.1211, 0.058, 0.6795], ["Se", "8f", 0.137, 0.2011, 0.3208], ["Se", "8f", 0.1568, 0.3178, 0.8204], ["Se", "8f", 0.1812, 0.0665, 0.9599]]}}, "measured": ["Measured at an unlisted temperature: a = 11.445 Å, b = 11.495 Å, c = 21.263 Å and β = 97.68° (Ma et al., Inorganic Chemistry, 2003; COD 4313155). The relaxed volume is 2.0% smaller. In the measured cell, the relaxed fractional coordinates put the farthest atom 0.59 Å from its measured place."], "notes_on_the_results": {"notes": ["Relaxed K₂CuIn₃Se₆: space group C2/c, 48 atoms in the primitive cell, 28.30 Å³ per atom, 4.69 g/cm³", "Neighbours: K1 has 7 Se at 3.29 to 3.71 Å. K2 has 7 Se (6 at 3.25 to 3.42 and 1 at 4.00 Å) [1 more Se at 4.34 Å]. Cu has 4 Se (1 at 2.41, 1 at 2.42 and 2 at 2.44 Å) [CuSe₄ tetrahedron, angles 101 to 120°]. In1, In2, In3 and In4 have 4 Se at 2.59 to 2.63 Å [InSe₄ tetrahedron, angles 101 to 118°]. Se1 and Se6 have 2 In at 2.59 to 2.60 Å (101 to 103° apart) and 3 K (2 at 3.25 to 3.30 and 1 at 3.71 to 4.00 Å). Se2, Se3, Se4 and Se5 have 1 Cu at 2.41 to 2.44 Å, 2 In at 2.59 to 2.63 Å and 2 K at 3.32 to 3.45 Å. The shortest K–In distance is 3.92 Å and Cu–In 3.99 Å.", "DFT ends in this structure from a learned potential's guess, which lay near the starting structure.", "Formation energy: −0.703 eV per atom, from bcc K (space group Im-3m), fcc Cu (space group Fm-3m), fcc In (space group Fm-3m, not its usual form) and trigonal Se (space group P3_121).", "Magnetism: no moments survive from a start with parallel spins.", "Band gap (revPBE+D3): 0.89 eV, direct, at Γ."]}, "run_times": {"this_calculation": ["The learned potential PET-MAD, first guess at the structure, which DFT may not use (48 atoms): 8 s on 4 vCPUs (AMD EPYC).", "revPBE+D3 single point, 3 runs (48 atoms): from 21 s (32 k-points) to 93 s (64 k-points) on 16 vCPUs, summing to 2.3 min.", "revPBE+D3 relaxation (48 atoms, 16 k-points, 13 steps): 1.8 min on 16 vCPUs (AMD EPYC).", "revPBE+D3 single point with band energies, 2 runs (48 atoms, 24 k-points): 19 s (bands at 6 k-points) and 62 s (bands at 51 k-points) on 16 vCPUs (AMD EPYC).", "s-dftd3, D3 dispersion energies at several volumes (48 atoms): 1 s on 4 vCPUs (AMD EPYC).", "Together these used 89 vCPU-minutes."]}}